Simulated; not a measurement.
{"formula": "CaIr2O6", "space_group": "P-31m", "property": "altermagnetism and spin splitting", "method": {"name": "r²SCAN", "program": "dft", "known_error": "Its classing of a given order agreed with a second analysis for all 137 antiferromagnets in our tests, so it is as sure as the calculated order and structure."}, "notes": ["These values belong to the calculated collinear order, which may well not be the real one, and another order would have others.", "The values leave out spin–orbit coupling.", "The remaining notes are on the crystal's structure and ground state.", "The ground state's two gaps alone don't show whether spin–orbit coupling has inverted the bands.", "With spin–orbit coupling a gap in r²SCAN is usually too narrow, unless the bands are inverted, so it needn't be nearer the real one than the gap without.", "The magnetic orders were compared without spin–orbit coupling, which is strong on Ir, and can change which is lowest.", "r²SCAN can choose the wrong magnetic order, or give one to a crystal that really has none."], "caution": "The crystal's structure or ground state is in some doubt; see the notes after the results.", "structure": {"cell": {"a": 5.214, "c": 4.92}, "sites": [["Ca", "1a", 0, 0, 0], ["Ir", "2d", "1/3", "2/3", 0.5], ["O", "6k", 0.3651, 0, 0.2882]], "relaxed_in": "r²SCAN", "starting_structure": "a calculated one, made by putting other elements into a structure from the Materials Project or the Crystallography Open Database and relaxing it with the learned potential PET-OMat"}, "values": {"is_altermagnet": false, "largest_spin_moment_within_a_sphere_μB": 0.73}, "ground_state": {"method": "r²SCAN", "program": "dft", "energy_above_hull_meV_per_atom": 14, "magnetic_order": "antiferromagnetic", "kind_of_order_is_decided_in_this_method": false}, "notes_on_the_results": {"notes": ["In the calculated order, spins are opposed in 1/3 of the Ir–Ir pairs at 3.01 Å. The real crystal's pattern can be another.", "It isn't an altermagnet, since a translation takes one spin's atoms to the other's, which makes the two spins' bands the same at every k-point. None of the orders that were searched is one.", "The remaining notes are on the crystal's structure and ground state.", "Another structure of this formula, one built by analogy with a form of CaTa₂O₆, in space group Pnma, lies 11 meV per atom below the crystal.", "The magnetic order is undecided, since the states that were compared may fill their orbitals differently.", "In its magnetic order, a distortion strains the crystal by up to 1.4% and shifts atoms by up to 0.02 Å, which is averaged out in the structure that is given.", "Without a U, the gap in r²SCAN of a compound with moments on an open d shell can be several times too narrow.", "By the formula's charges, its Ir has four 5d electrons, and in an octahedron spin–orbit coupling usually leaves such an ion with no moment (J = 0). So the real crystal may well have no moments on Ir, and no order of them. In our tests K₂OsBr₆ and Ba₂YIrO₆ kept their moments even with the coupling, though both are really non-magnetic (Warzanowski et al., doi:10.1103/PhysRevB.108.125120, 2023; and Hammerath et al., arXiv:1707.06027, 2017)."]}}